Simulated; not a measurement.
{"formula": "MgCo3C", "space_group": "Pm-3m", "property": "orbital make-up of the electronic states", "method": {"name": "r²SCAN, with Löwdin's projections of the states", "program": "our DFT code", "known_error": "In our tests on 61 crystals, our DFT code and VASP agreed within 0.05 eV on a centre and 1 point on a share nine times in ten, but another choice of orbitals often changes a share by 10 to 60% of itself, and typically moves a centre by 0.1 eV, or by 0.3 for an early metal's d and 0.7 for a metal's p."}, "notes": ["Our DFT code projects the states on free atoms' orbitals, made orthogonal by Löwdin's method, and our own script averages over energy, so counts and shares are approximate.", "A shell's centre is the mean energy of the middle 80% of its filled states, over all its element's atoms, and its marks are the means around their 10% and 90% points. Its count includes its share of the bonds, so a formally empty shell has one too.", "Energies are from the Fermi level, and states are counted down to −12 eV, or −17 for C 2p. A shell may have gaps between its marks, so its centre is a mean and needn't be a level. Weight in a distant band can pull a mark far out, and the centre too.", "Densities of states are of both spins, and are converged to about 5%, except beside narrow peaks and in dips. Those at the Fermi level are averaged over about 0.1 eV, so beside a steep edge they take in its tail.", "The rest of the states lies in shells that aren't named, such as most elements' outer s, or in no orbital, as between the atoms. Most metals' empty p shells aren't projected on, so their neighbours' counts and shares take in part of that weight.", "The remaining notes are on the crystal's structure and ground state.", "r²SCAN puts the magnetic metals Cr, Fe and Co too low in energy beside many of their compounds, so one that has been made can seem unstable, most of all where that element is among its competing phases.", "r²SCAN can give a metal moments that are too large, or that the real one lacks, and can choose the wrong order."], "caution": "The crystal's structure or ground state is in some doubt; see the notes after the results.", "structure": {"cell": {"a": 3.767}, "sites": [["Mg", "1a", 0, 0, 0], ["Co", "3c", 0, 0.5, 0.5], ["C", "1b", 0.5, 0.5, 0.5]], "relaxed_in": "r²SCAN", "starting_structure": "a calculated one from the Materials Project"}, "values": {"filled_shells": {"Co 3d": {"electrons_per_atom": 7.8, "centre_eV": -2.14, "lower_mark_eV": -4.6, "upper_mark_eV": -0.7}, "C 2p": {"electrons_per_atom": 3.6, "centre_eV": -5.76, "lower_mark_eV": -7.3, "upper_mark_eV": -3.1}}, "states_at_the_fermi_level_per_eV_per_atom": 0.38, "mean_states_per_eV_per_atom_in_ranges_from_the_fermi_level": {"−1.5 to 0 eV": 1.19, "−0.3 to 0 eV": 0.33, "0 to 0.3 eV": 0.4, "0 to 1.5 eV": 0.57}, "shares_at_the_fermi_level_percent": {"Co 3d": 89, "C 2p": 5, "the rest": 6}, "states_at_the_fermi_level_per_eV_per_atom_of_its_element": {"Co 3d": 0.57, "C 2p": 0.09}}, "ground_state": {"method": "r²SCAN", "program": "our DFT code", "energy_above_hull_meV_per_atom": 53, "magnetic_order": "antiferromagnetic"}, "notes_on_the_results": {"notes": ["Within 1.5 eV of the Fermi level the density of states, per eV and atom and averaged over about 0.1 eV, is highest (2.31) at −0.75 eV. It stays above half of that from −1.43 to −0.58 eV. Within 1.5 eV of the Fermi level it is lowest (0.29) at +1.30 eV.", "The remaining notes are on the crystal's structure and ground state.", "In its magnetic order, a distortion strains the crystal by up to 1.4%, which is averaged out in the structure that is given."]}, "run_times": {"this_property": ["Our DFT code, r²SCAN single point with density of states (10 atoms, 405 k-points, 2,601-point k-mesh for the density of states, spin-polarised): 13 s on 16 vCPUs (AMD EPYC)."]}}